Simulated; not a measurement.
{"material": "amorphous Sb₄₀Te₆₀", "family": "selector and phase-change alloys", "design": {"base": "Te", "second": "Sb", "second_percent": 40, "third": null, "third_percent": 0, "fourth": null, "fourth_percent": 0}, "nominal_atomic_percent": {"Sb": 40.0, "Te": 60.0}, "method": "One cell of this glass, which learned potentials quenched from the melt and DFT then relaxed. One cell's values scatter about the glass's. The melts were cooled under a load, which was chosen to bring six trial glasses near their measured densities. So fast a quench leaves more disorder than a real glass has, and the composition may really crystallise or unmix. The cells were relaxed in r²SCAN+rVV10 at one k-point, without spin, first by VASP and then more tightly by our DFT code, which moved this cell's atoms by up to 0.87 Å. The density, the neighbours, the spectrum and HSE06's levels are our DFT code's, of the cells as it left them. The moduli, the formation energy and any dielectric constant are VASP's, of the cells as VASP had left them. A cell counts as relaxed if no force is over 0.15 eV/Å. A learned potential proposes how the ions follow a strain or a field, and directions in which it slides are pinned. That can leave one cell's modulus a fifth too high. The moduli are Voigt's averages, an upper bound. Neighbours are counted within 0.4 Å of the sum of their covalent radii but not across four-membered rings, and their means are over the atoms. The mean bond length averages each kind of bond's median. The formation energy is from the elements' crystals and molecules, whose runs had their own cutoff and k-meshes, with no correction. The electrons' responses are plain r²SCAN's. The spectrum is our DFT code's, of independent electrons on a 2×2×2 mesh, with the empty bands raised by HSE06's shift. Tauc's line is fitted where α is 100,000 to 400,000 per cm. The index is at 1550 nm, from that spectrum alone. The index leaves out the defects' absorption, below the Tauc gap or under 0.25 eV in r²SCAN. From that cut up to the foot of the range of Tauc's fit, or to 0.2 eV above the cut if that is higher, ε₂ is capped by a curve of Tauc's form, (1 − cut/E)², which is scaled to meet the spectrum there, so that ε₂ falls to zero with no step. That shape is a choice. The cut, and the share of ε₂ that the cap keeps, are the whole glass's. A nearly gapless cell's index can be a fifth from the others'. In plain r²SCAN this cell's gap is 0.55 eV at Γ, but 0.25 eV on the spectrum's mesh, so a gap at Γ overstates its band gap.", "check_against_measurements": {"summary": "Against measurements on chalcogenide films and glasses, this method's mean error, and its root-mean-square error in a change, were: density 3% low and 4% (32 cases, and 1 with no value); Young's modulus 14% low and 20% (32 cases); index 7% high and 11% (18 cases); dielectric constant κ 4% high and 24% (8 cases, and 2 with no value); Tauc gap 22% low and 29% (27 cases). Over amorphous materials of all sorts, they were 1% high and 2% for 50 bond lengths, and 1% high and 13% for 53 coordination numbers. Between like materials the Tauc gap did no better than predicting no change. There were too few cases to judge dielectric constant κ. No formation energy or thermal conductivity was compared. The check didn't have the cap on the spectrum, or our DFT code's relaxation, spectra and levels, so the errors with those are untested.", "properties": {"density": {"bar": "met", "least_change_taken_as_resolved": "10%"}, "Young's modulus": {"bar": "missed, with an error in a change of 20%, against a bar of 13% and 44% for predicting no change", "least_change_taken_as_resolved": "22%"}, "refractive index": {"bar": "missed, with an error in a change of 11%, against a bar of 3.5% and 22% for predicting no change", "least_change_taken_as_resolved": "13%"}, "mean bond length": {"bar": "missed, with an error in a change of 2.7% among films, against a bar of 2% and 22% for predicting no change", "least_change_taken_as_resolved": "4%"}, "mean coordination number": {"bar": "missed, with an error in a change of 13% (15% among films), against a bar of 10% and 69% for predicting no change", "least_change_taken_as_resolved": "17%"}}, "failed": {"Tauc gap, between like materials": "an error in a change of 29%, against a bar of 9% and 24% for predicting no change"}}, "atoms_in_the_cell": {"Sb": 40, "Te": 60}, "density_g_per_cm3": 5.801, "youngs_modulus_gpa": null, "mean_coordination": 2.6, "mean_bond_length_angstrom": 2.886, "formation_energy_ev_per_atom": 0.012, "refractive_index": null, "tauc_gap_ev": 0.724, "bulk_modulus_gpa": null, "shear_modulus_gpa": null, "hse06_gap_between_levels_at_gamma_ev": 0.782, "failures": ["It gave no response to a field. As VASP had left it, its gap in r²SCAN is under 0.25 eV on the spectrum's finer mesh, which is too narrow for a finite field, and its response is left out."], "structure_from_the_learned_potential": {"cubic_cell_side_angstrom": 15.051, "positions_angstrom": {"Sb": [[6.738, 9.151, 14.933], [9.503, 1.56, 8.262], [7.832, 7.9, 11.093], [3.009, 3.162, 0.742], [5.68, 7.987, 6.764], [14.92, 10.282, 9.636], [5.917, 0.751, 0.626], [10.392, 4.675, 11.527], [13.554, 11.323, 2.463], [1.843, 3.976, 11.892], [9.796, 1.385, 1.734], [11.581, 0.834, 13.245], [10.299, 9.031, 1.634], [11.725, 7.558, 8.117], [9.072, 13.94, 3.07], [5.797, 2.843, 6.187], [4.657, 13.731, 9.318], [3.785, 0.706, 12.933], [2.201, 13.089, 10.89], [4.518, 14.594, 4.702], [10.059, 10.816, 12.891], [13.996, 7.173, 11.878], [6.915, 13.076, 6.676], [2.702, 7.103, 9.685], [0.916, 5.569, 3.504], [14.206, 11.751, 6.612], [6.138, 11.696, 11.735], [10.605, 13.394, 6.712], [3.248, 11.153, 7.245], [8.479, 5.305, 8.148], [12.006, 4.834, 5.169], [14.157, 4.274, 14.514], [5.054, 5.839, 2.988], [2.542, 12.185, 2.153], [0.485, 2.063, 5.817], [13.077, 13.757, 10.134], [1.036, 10.244, 14.009], [7.64, 6.798, 3.997], [7.746, 4.383, 0.248], [13.904, 1.52, 3.483]], "Te": [[14.687, 8.663, 0.972], [9.466, 5.681, 2.156], [3.742, 9.437, 0.704], [4.583, 11.73, 4.671], [8.356, 0.926, 14.311], [8.734, 10.697, 10.275], [10.626, 13.62, 11.791], [6.671, 2.784, 8.822], [6.431, 13.464, 2.13], [7.758, 12.022, 14.061], [8.178, 0.39, 5.328], [11.119, 4.087, 14.259], [5.914, 6.586, 9.179], [2.162, 6.872, 12.502], [0.499, 13.733, 8.063], [0.393, 12.707, 0.228], [13.523, 7.694, 4.984], [14.637, 4.695, 6.366], [11.26, 7.851, 10.919], [10.863, 11.697, 0.876], [11.793, 9.717, 4.293], [6.608, 2.783, 2.478], [13.789, 10.602, 12.228], [8.273, 4.261, 5.498], [11.496, 4.66, 8.123], [2.585, 10.248, 10.281], [3.623, 0.526, 7.325], [8.642, 13.906, 8.914], [2.353, 3.121, 3.938], [14.922, 7.481, 9.034], [9.247, 8.091, 13.913], [0.989, 10.653, 3.911], [5.387, 8.913, 12.188], [2.149, 14.859, 3.171], [13.922, 4.326, 11.49], [11.86, 11.319, 8.255], [4.299, 5.328, 6.056], [12.365, 0.563, 8.094], [3.641, 8.337, 3.271], [13.009, 13.425, 4.568], [4.586, 3.471, 13.308], [3.715, 12.48, 13.346], [14.126, 0.667, 12.051], [8.792, 11.361, 5.577], [12.209, 0.113, 0.913], [2.827, 8.398, 6.596], [1.753, 5.693, 0.65], [12.777, 6.962, 14.763], [2.56, 4.301, 9.19], [11.464, 1.967, 4.81], [7.627, 5.037, 11.985], [5.691, 6.373, 0.152], [0.868, 1.698, 14.777], [7.714, 9.598, 2.636], [9.159, 7.983, 7.071], [13.605, 4.261, 2.557], [6.105, 0.096, 11.346], [5.822, 10.59, 8.29], [9.655, 1.945, 11.051], [2.146, 1.139, 10.684]]}}, "structure_relaxed_by_dft": {"cubic_cell_side_angstrom": 15.306, "positions_angstrom": {"Sb": [[6.826, 9.311, 0.008], [9.505, 1.651, 8.468], [7.734, 7.681, 11.444], [2.518, 3.036, 0.888], [5.942, 7.897, 7.108], [15.258, 10.387, 9.551], [6.037, 0.852, 0.004], [10.501, 4.793, 12.097], [13.828, 11.193, 2.342], [1.692, 4.107, 12.35], [9.696, 0.969, 1.67], [11.7, 0.424, 13.64], [10.51, 8.815, 1.74], [12.194, 7.927, 8.189], [8.595, 13.798, 2.852], [6.139, 2.843, 6.429], [4.725, 14.174, 9.37], [3.223, 0.27, 13.552], [2.025, 13.345, 10.178], [4.635, 14.931, 4.412], [10.374, 10.521, 13.165], [14.235, 7.821, 12.224], [7.299, 13.256, 6.771], [2.856, 7.063, 10.05], [0.895, 5.643, 3.7], [14.555, 11.89, 6.582], [6.701, 11.7, 11.789], [11.095, 13.933, 6.616], [3.564, 11.233, 6.922], [8.932, 5.589, 8.407], [12.21, 4.911, 5.355], [14.011, 4.766, 14.762], [5.226, 5.99, 3.206], [2.557, 12.368, 2.294], [0.347, 2.077, 5.982], [13.496, 14.226, 10.097], [1.461, 10.872, 14.082], [7.809, 6.941, 4.201], [7.828, 4.537, 0.392], [13.983, 1.612, 3.646]], "Te": [[15.005, 8.807, 1.236], [9.539, 5.6, 2.413], [3.928, 9.687, 0.79], [5.051, 12.099, 4.459], [8.7, 0.848, 14.277], [8.975, 10.562, 10.569], [11.289, 13.595, 11.827], [6.873, 2.653, 9.134], [5.985, 13.866, 1.615], [8.127, 12.052, 14.228], [8.1, 0.174, 5.039], [11.324, 3.792, 14.695], [5.922, 6.402, 9.5], [2.415, 6.922, 12.801], [1.026, 13.906, 7.462], [0.393, 12.966, 0.349], [13.652, 7.777, 5.346], [14.779, 4.651, 6.674], [11.676, 8.36, 11.106], [11.14, 11.462, 0.981], [12.018, 9.732, 4.298], [6.388, 2.668, 2.127], [14.539, 11.169, 12.242], [8.593, 4.353, 5.874], [11.776, 5.062, 8.425], [2.72, 10.554, 9.828], [3.881, 0.58, 7.232], [8.925, 14.204, 9.026], [2.245, 3.178, 4.157], [15.262, 7.592, 9.323], [9.336, 8.027, 14.2], [1.068, 10.708, 4.01], [5.49, 9.159, 12.45], [2.005, 14.958, 3.426], [13.944, 4.973, 11.883], [12.234, 11.981, 8.349], [4.57, 5.247, 6.268], [12.694, 0.76, 8.135], [3.938, 8.569, 3.431], [13.326, 13.641, 4.678], [4.113, 3.341, 13.788], [3.514, 12.632, 13.021], [13.984, 1.33, 11.852], [9.292, 11.639, 5.722], [12.192, 15.004, 1.039], [3.209, 8.392, 6.574], [1.968, 5.783, 1.025], [12.938, 7.857, 14.934], [2.543, 4.295, 9.664], [11.523, 2.098, 4.898], [7.644, 4.863, 12.325], [5.799, 6.505, 0.331], [0.052, 2.148, 15.142], [7.914, 9.547, 2.758], [9.479, 8.18, 7.338], [13.793, 4.399, 2.83], [4.986, 0.88, 11.387], [6.011, 10.695, 8.327], [10.461, 2.103, 11.124], [1.437, 1.071, 11.424]]}}, "structure_as_vasp_had_left_it": {"cubic_cell_side_angstrom": 15.305, "positions_angstrom": {"Sb": [[6.882, 9.298, 15.193], [9.723, 1.53, 8.498], [7.824, 7.798, 11.311], [2.787, 3.289, 0.835], [5.928, 7.954, 6.974], [15.238, 10.35, 9.513], [6.194, 1.089, 0.107], [10.599, 4.616, 11.895], [13.796, 11.28, 2.369], [1.706, 4.098, 12.189], [9.874, 0.992, 1.813], [11.77, 0.66, 13.569], [10.534, 8.958, 1.732], [11.965, 7.655, 8.303], [8.539, 13.883, 3.0], [6.016, 2.863, 6.301], [4.723, 14.049, 9.475], [3.363, 0.619, 13.465], [2.1, 13.254, 10.549], [4.434, 14.999, 4.604], [10.321, 10.743, 13.161], [14.22, 7.698, 12.197], [7.213, 13.317, 6.84], [2.735, 7.089, 9.961], [0.787, 5.74, 3.656], [14.546, 11.943, 6.656], [6.521, 11.646, 11.734], [11.037, 13.833, 6.655], [3.572, 11.322, 7.012], [8.629, 5.315, 8.416], [12.099, 4.881, 5.417], [14.161, 4.674, 14.784], [5.21, 6.02, 3.15], [2.555, 12.411, 2.325], [0.38, 2.102, 5.811], [13.508, 14.09, 10.209], [1.507, 10.673, 14.236], [7.79, 7.02, 4.164], [7.995, 4.666, 0.357], [14.002, 1.727, 3.458]], "Te": [[15.015, 8.811, 1.394], [9.642, 5.77, 2.403], [3.898, 9.996, 0.811], [4.985, 12.178, 4.49], [8.9, 0.469, 14.492], [8.939, 10.708, 10.536], [11.223, 13.673, 11.945], [6.88, 2.705, 8.949], [5.922, 14.108, 1.702], [7.965, 12.043, 14.215], [8.044, 0.277, 5.177], [11.353, 3.856, 14.606], [5.963, 6.48, 9.368], [2.366, 6.9, 12.739], [0.836, 13.959, 7.821], [0.356, 12.869, 0.359], [13.487, 7.772, 5.369], [14.789, 4.718, 6.491], [11.54, 8.034, 11.217], [11.123, 11.615, 0.923], [11.903, 9.778, 4.329], [6.79, 2.803, 2.236], [14.483, 10.968, 12.173], [8.447, 4.401, 5.725], [11.64, 4.748, 8.385], [2.704, 10.509, 9.88], [3.824, 0.606, 7.452], [8.91, 14.117, 9.077], [2.221, 3.276, 3.985], [15.242, 7.526, 9.257], [9.328, 8.146, 14.16], [1.042, 10.638, 3.925], [5.475, 9.044, 12.372], [1.782, 14.893, 3.759], [14.077, 4.792, 11.833], [12.188, 11.833, 8.332], [4.492, 5.341, 6.17], [12.652, 0.706, 8.286], [3.846, 8.586, 3.373], [13.303, 13.651, 4.715], [4.278, 3.399, 13.587], [3.522, 12.503, 13.242], [14.318, 1.057, 12.002], [9.168, 11.706, 5.651], [12.361, 15.158, 0.967], [3.168, 8.519, 6.507], [1.822, 5.931, 0.867], [13.08, 7.604, 15.005], [2.553, 4.327, 9.495], [11.566, 2.024, 4.843], [7.774, 5.012, 12.187], [5.827, 6.46, 0.252], [0.509, 2.023, 15.076], [7.903, 9.635, 2.659], [9.383, 8.067, 7.371], [13.704, 4.509, 2.704], [5.574, 0.3, 11.661], [6.056, 10.693, 8.316], [9.747, 1.924, 11.288], [1.726, 1.09, 11.176]]}}, "electronic_dielectric_constant": null, "notes_on_the_results": {"why_null": "Values of refractive_index that aren't known to be sound are left out. Values of youngs_modulus_gpa, bulk_modulus_gpa and shear_modulus_gpa that aren't known to be sound are left out."}, "run_times": ["melt and quench on a learned NEP in LAMMPS, and an anneal on PET-MAD-S 1.6, 6 runs (100 atoms): 768 to 848 s each on 4 vCPUs (Intel Xeon).", "r²SCAN+rVV10 relaxation in our DFT code, 5 runs (100 atoms): 87 to 525 s each on 8 vCPUs (AMD EPYC, Intel Xeon).", "r²SCAN optical spectrum and HSE06 levels in our DFT code, 5 runs (100 atoms): 216 to 451 s each on 16 vCPUs (Intel Xeon)."]}